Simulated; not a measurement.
{"formula": "GdWO4Cl", "space_group": "C2/m", "property": "Mössbauer parameters", "of": {"nucleus": "155Gd"}, "method": {"name": "r²SCAN", "program": "dft", "known_error": "In our tests its isomer shifts missed 17 measured ones by 0.02 mm/s on average, of a range of 0.7."}, "notes": ["The parameters are for atoms at rest. Velocities are for the γ ray of 86.5 keV. The coupling is eQVzz, for the ground level's tabulated quadrupole moment Q of +1270 mb (Stone, IAEA, INDC(NDS)-0833, 2021).", "The isomer shift is against a source in SmPd₃, from the density at the nucleus by a straight line that is fitted to the measured shifts of 17 sites. Thirteen of those sites are in closely related silicides, and none is in an oxide. In our tests on three metals, Vzz was 0.4 to 1.6 times the measured one.", "Spin–orbit coupling is left out, which can move the gradients at and beside Gd and W. In our tests it moved some heavy elements' by next to nothing, and Bi's in Bi₂Se₃ by over half.", "The gradients are those of the magnetic state, whose order, uneven filling of the orbitals or slight distortion can give a site a gradient or an asymmetry that the structure's symmetry forbids.", "The remaining notes are on the crystal's structure and ground state.", "In a wide-gap oxide of Ti, V, Nb, Ta, Mo or W, the gap in r²SCAN is typically 0 to 15% below the measured edge of absorption, by our tests.", "r²SCAN can choose the wrong magnetic order, or give one to a crystal that really has none."], "caution": "The crystal's structure or ground state is in some doubt; see the notes after the results.", "structure": {"cell": {"a": 10.356, "b": 7.347, "c": 6.916, "beta": 107.36}, "sites": [["Gd", "4i", 0.2227, 0, 0.1154], ["W", "4i", 0.3632, 0, 0.7338], ["O", "4i", 0.2968, 0, 0.4686], ["O", "4i", 0.4582, 0, 0.1968], ["O", "8j", 0.1987, 0.3114, 0.155], ["Cl", "4i", 0.0106, 0, 0.764]], "relaxed_in": "r²SCAN", "starting_structure": "a calculated one from the Materials Project"}, "values": {"sites": {"Gd": {"isomer_shift_mm_per_s": 0.59, "quadrupole_coupling_mm_per_s": 3.3, "Vzz_1e21_V_per_m2": 7.5, "asymmetry": 0.17, "Vzz_axis": "at 80° to its shortest bond (to O)"}}}, "ground_state": {"method": "r²SCAN", "program": "dft", "energy_above_hull_meV_per_atom": 0, "magnetic_order": "antiferromagnetic", "kind_of_order_is_decided_in_this_method": false}, "notes_on_the_results": {"notes": ["No hyperfine field is given, since in our tests at Eu and Gd its contact part was 3 to 8 times the whole measured field.", "The remaining notes are on the crystal's structure and ground state.", "The magnetic order is undecided, since the lowest states are too close to rank with confidence.", "The gap depends on the order: in r²SCAN and on the same k-points, another state, with a net moment of 7.0 μB per formula unit, has a gap that is 0.07 eV narrower."]}, "run_times": {"this_property": ["r²SCAN single point with electric field gradients (14 atoms, 180 k-points, spin-polarised): 47 s on 16 vCPUs (AMD EPYC)."]}}